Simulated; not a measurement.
{"formula": "AlN", "space_group": "P6_3mc", "property": "point defect", "of": {"defect": "Ni on Al's site"}, "method": {"name": "HSE06 supercell at one k-point, with the atoms relaxed from where r²SCAN left them after a search in PBEsol, and corrected for its size, with r²SCAN's changes of energy in a larger supercell of 156 atoms", "program": "VASP 6.6.1, with our DFT code for the band gap and the permittivities, and pydefect 0.10.1 for the correction", "known_error": "Twelve levels of V to Ni in five semiconductors, none an oxide or halide, lay 0.2 eV too near the valence band on average and up to 0.75; those tests had no larger supercell and no relaxation in the hybrid. This method failed a later check on 3d metals on a host atom's site, though it would have passed without the cases in Ge. It missed 10 of 29 measured levels, and we allowed at most a fifth. With each missed one put at a band edge, it was off by 22% of the gap on average, and a guess of mid-gap by 22%. That leaves out 16 more, which it hadn't settled or hadn't been run for. Of the 14 in hosts other than Ge it missed 1, and was off by 9%, against that guess's 22%."}, "notes": ["Charges from +3 to −3 were calculated, in a supercell of 64 atoms whose images lie 9.6 Å apart. There, at one mean-value k-point, away from Γ, VASP relaxed 37 defect structures with PBEsol, and then, with r²SCAN, the best at each charge that the defect held. A relaxation stops, often at its first step in the second functional, once it is predicted to gain under 4 meV more in the first or 8 meV in the second, and that gain is counted. One that runs out of steps may have up to 50 meV left. The size correction (after Kumagai and Oba) uses a static permittivity of 7.7 to 9.1 by axis.", "Where Ni has a partly filled d or f shell, its levels are less sure, since its starting structures and spins come from semilocal functionals, and a hybrid too can misplace such a shell.", "Only the nearest neighbours are listed, so longer bonds may be left out.", "The remaining notes are on the crystal's structure and ground state.", "The gap in r²SCAN is typically 20 to 30% too narrow, by our tests."], "caution": "Some of these results are doubtful; see the notes after them.", "structure": {"cell": {"a": 3.107, "c": 4.979}, "sites": [["Al", "2b", "1/3", "2/3", 0], ["N", "2b", "1/3", "2/3", 0.3816]], "relaxed_in": "r²SCAN", "starting_structure": "a measured one from the Crystallography Open Database"}, "values": {"host_band_gap_eV": 5.6, "stable_charges": [1, 0, -1, -2], "transition_levels": [{"charges": "+1/0", "above_valence_band_eV": 0.23, "below_conduction_band_eV": 5.37}, {"charges": "0/-1", "above_valence_band_eV": 2.18, "below_conduction_band_eV": 3.42}, {"charges": "-1/-2", "above_valence_band_eV": 4.74, "below_conduction_band_eV": 0.86}], "capture_of_a_carrier": {"charge_before": 0, "captures": "electron", "zero_phonon_line_eV": 3.42, "relaxation_energy_eV": 0.69, "mean_phonon_energy_meV": 90, "huang_rhys_factor": 7.7, "classical_barrier_to_nonradiative_capture_eV": 2.67, "emission_peak_if_radiative_eV": 2.72, "emission_width_at_300_K_eV": 0.61}}, "ground_state": {"method": "r²SCAN", "program": "our DFT code", "energy_above_hull_meV_per_atom": 0, "magnetic_order": "none"}, "notes_on_the_results": {"notes": ["VASP then relaxed the perfect cell and seven of the defect's structures in HSE06, on the same lattice. The perfect cell's atoms hardly moved. The valence-band top is the perfect cell's highest level, moved by r²SCAN's step from its k-point to the true top, and the gap of 5.6 eV is HSE06's by our DFT code.", "With r²SCAN, VASP also relaxed the states that are stable or nearly so in a larger supercell, of 156 atoms whose images lie 12.3 Å apart, and corrected them likewise. That changed their energies by +0.04 eV at +2, +0.01 eV at +1, +0.01 eV at 0, 0.00 eV at −1 and −0.03 eV at −2. HSE06 wasn't run in that cell, and its energies at those charges are given the same changes.", "As the Fermi level rises through the gap, the defect's charge goes from +1 to 0, then −1, then −2. (+1/0) lies 0.23 eV above the valence-band top and 5.37 eV below the conduction-band bottom. (0/−1) lies 2.18 eV above the valence-band top and 3.42 eV below the conduction-band bottom. (−1/−2) lies 4.74 eV above the valence-band top and 0.86 eV below the conduction-band bottom.", "Counting from the valence-band top, the study from r²SCAN's energies, in the same gap, has (+2/+1) at 0.10 eV; (+1/0) at 0.78 eV; (0/−1) at 2.68 eV; (−1/−2) at 4.82 eV.", "At a charge of −1, with two unpaired electrons and 89% of the atoms' spin on one Ni, it has 4 N at 2.01 Å, where Al had 4 N at 1.89 Å. At a charge of −2, with one unpaired electron and 95% of the atoms' spin on one Ni, it has 4 N at 2.01 to 2.32 Å, where Al had 4 N at 1.89 Å, and lies 0.3 Å off the site. At a charge of 0, with three unpaired electrons and 72% of the atoms' spin on one Ni, it has 4 N at 1.93 Å, where Al had 4 N at 1.89 Å. At a charge of +1, with two unpaired electrons and 67% of the atoms' spin on one Ni, it has 4 N at 1.90 Å, where Al had 4 N at 1.89 Å.", "The defect's own relaxation in HSE06 gained 0.07 eV at +3, 0.02 eV at +2, 0.01 eV at +1, 0.00 eV at 0, 0.00 eV at −1, 0.01 eV at −2 and 0.02 eV at −3.", "At a charge of 0 the defect can capture an electron from the conduction-band bottom, which frees 3.42 eV. The atoms then move, by 0.8 amu^½ Å in mass-weighted distance, and give 0.69 eV to phonons, so the emission peaks at 2.72 eV. Of that relaxation, 0.26 eV is the correction for the cell's size, mostly for the ions' polarisation beyond it. The motion and its forces are only those within the cell. By the forces that set off that motion, the phonons' mean energy is 90 meV, and so the Huang–Rhys factor is 7.7. That makes the band 0.59 eV wide at half its height in the cold, and 0.61 eV at 300 K. The two states' parabolas cross 2.7 eV up, which is the classical barrier to capture without light. Any error in HSE06's gap passes into these energies. Stiff modes rule the phonons' mean energy, so the Huang–Rhys factor is a lower bound. This isn't the light of a transition within Ni's own d or f shells, which wasn't calculated. In our one test, HSE06 put the emission of C in GaN 0.6 eV too low.", "HSE06 often makes so wide a gap too narrow, by a few tenths of an eV or, in the widest, by over 2 eV, so levels may lie further from one edge or both than is given, and one just inside the true gap may be missed.", "The functionals r²SCAN, HSE06 and DD-RSH-CAM agree that this defect can turn positive (a donor level) or negative (an acceptor level), but not on its charges: in r²SCAN it is stable at a charge of +2, +1, 0, −1 and −2; in HSE06 at +1, 0, −1 and −2; in DD-RSH-CAM at +1, 0 and −1. A level counts here however deep it is, and needn't dope the crystal. Of the levels that can be compared, (0/−1) differs most: r²SCAN, HSE06 and DD-RSH-CAM put it 48%, 39% and 34% of the way up their gaps, and differ by 14% of the gap. These results aren't independent: each hybrid starts from r²SCAN's structures and spins and tries no other charge, and r²SCAN takes HSE06's band edges.", "Across a series of dopants on Al's site in this crystal, r²SCAN, HSE06 and DD-RSH-CAM mostly agree on the trend of the levels that all three give as values. Among 11 dopants, 52 pairs of those levels have the same charges and lie at least 5% of the gap apart in some functional, and all three put 49 of these pairs in the same order. That leaves out any level that one of them doesn't settle, on which they may agree less. On whether a dopant can turn positive, negative, both or neither anywhere in the gap, they agree for 10 of the 13 whose stable charges all three give.", "The remaining notes are on the crystal's structure and ground state.", "Only estimates put some other structures of this formula higher, so one may still be lower. They rest partly on a stored DFT result in our DFT code's r²SCAN, and partly on structures that a learned potential relaxed, and DFT didn't."]}, "run_times": {"this_property": ["Our DFT code, r²SCAN single point (4 atoms, 320 k-points): 4 s on 4 vCPUs (AMD EPYC).", "Our DFT code, HSE06 single point (4 atoms, 144 k-points): 3 s on 16 vCPUs (AMD EPYC).", "Our DFT code, r²SCAN single point with band energies (4 atoms, 600 k-points, bands at 4 k-points): 4 s on 4 vCPUs (AMD EPYC).", "Our DFT code, r²SCAN DFPT Γ-point phonons, permittivity and Born charges with their ground state (4 atoms, 320 k-points, further k-points of its own for the field's response): 8 s on 4 vCPUs (Intel Xeon).", "pydefect, finite-size charge corrections, 52 runs: 1 to 4 s each on 4 vCPUs, summing to 1.9 min.", "Its runs, timed or not, include those on the perfect crystal, and the semilocal search for the defect's structures."]}}